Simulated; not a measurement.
{"material": "amorphous In₄₆Ga₂₈Zn₂₀Zr₆ oxide", "nominal_atomic_percent": {"Ga": 11.52, "In": 18.93, "O": 58.85, "Zn": 8.23, "Zr": 2.47}, "how_its_cells_were_made": "The learned potential PET-MAD-S 1.6 cooled 6 melts of about 98 atoms (starting temperature 3200 to 3600 K) at 71 to 210 K/ps, with its pressure corrected to DFT's, to 45% of their starting temperature, and then to 300 K in a few ps. VASP, in r²SCAN+rVV10 without spin, then relaxed each glass's atoms and volume at 0 K. Springs kept the hot anions from pairing. So fast a quench leaves more disorder than a real glass has, and the composition may really crystallise or unmix.", "cell": "Number 1 of 6. One cell's values scatter about the glass's.", "atoms_in_the_cell": {"Ga": 11, "In": 19, "O": 59, "Zn": 8, "Zr": 3}, "structure": {"method": "A learned potential's quench, last relaxed in r²SCAN+rVV10 by our DFT code.", "cubic_cell_side_angstrom": 10.832, "positions_angstrom": {"Ga": [[10.67, 8.32, 9.12], [10.32, 9.64, 0.97], [2.89, 9.66, 8.3], [7.36, 1.11, 5.79], [7.84, 9.17, 9.63], [7.5, 6.08, 4.98], [3.24, 9.82, 5.36], [1.78, 1.55, 7.21], [8.19, 1.35, 0.48], [10.73, 2.7, 1.15], [8.64, 4.09, 10.58]], "In": [[9.57, 3.67, 6.91], [0.61, 8.79, 3.96], [4.91, 7.37, 9.54], [8.49, 3.44, 3.53], [8.77, 10.36, 3.38], [8.73, 8.95, 6.68], [3.82, 6.85, 4.33], [5.75, 4.6, 6.96], [5.46, 10.56, 0.03], [4.7, 3.8, 4.05], [2.79, 5.5, 1.27], [2.38, 0.69, 10.64], [6.51, 5.73, 1.85], [0.59, 5.11, 3.82], [5.18, 0.53, 3.24], [5.49, 2.81, 1.14], [9.93, 6.64, 1.07], [2.94, 8.79, 1.33], [0.57, 4.93, 9.37]], "O": [[9.3, 8.54, 10.66], [9.98, 8.54, 2.45], [9.83, 4.14, 4.94], [8.89, 2.79, 1.64], [0.59, 0.23, 3.65], [2.77, 6.1, 6.03], [0.86, 6.14, 2.04], [8.19, 5.69, 3.32], [9.19, 4.61, 8.82], [10.01, 7.37, 7.51], [0.23, 6.87, 4.88], [8.07, 5.75, 0.46], [0.66, 4.96, 7.28], [7.96, 2.3, 7.08], [3.32, 0.2, 6.9], [6.27, 8.62, 10.59], [9.8, 9.79, 5.14], [9.57, 9.81, 8.51], [5.32, 7.15, 2.72], [6.49, 1.03, 1.45], [3.05, 5.07, 3.35], [4.12, 10.44, 1.63], [4.66, 8.68, 5.14], [9.83, 1.81, 10.31], [7.4, 7.95, 8.23], [7.32, 0.21, 9.83], [4.15, 3.59, 5.99], [7.1, 10.37, 6.7], [1.82, 2.37, 5.4], [3.47, 7.18, 0.22], [7.22, 2.92, 10.43], [0.57, 3.24, 2.93], [1.71, 8.95, 5.8], [10.44, 4.33, 0.31], [0.22, 6.81, 10.12], [1.21, 9.71, 0.47], [9.18, 0.11, 1.47], [2.52, 8.23, 3.26], [1.46, 1.71, 1.26], [1.51, 0.4, 8.73], [5.64, 5.58, 5.02], [7.41, 7.86, 5.36], [2.56, 2.99, 8.12], [1.55, 8.36, 8.34], [5.78, 1.68, 5.01], [4.94, 5.42, 8.7], [10.7, 1.71, 7.06], [4.21, 1.93, 10.48], [4.35, 8.48, 7.89], [3.97, 2.34, 2.72], [3.3, 0.28, 4.14], [6.79, 10.12, 3.58], [3.64, 10.01, 9.95], [4.85, 4.73, 0.66], [7.76, 5.18, 6.61], [8.67, 1.44, 4.46], [5.41, 2.73, 8.08], [2.35, 4.46, 10.34], [6.44, 3.75, 2.83]], "Zn": [[6.22, 8.39, 3.83], [5.87, 8.83, 6.75], [10.48, 0.9, 5.29], [8.44, 6.29, 8.14], [7.06, 1.88, 8.71], [2.32, 4.16, 6.4], [4.55, 1.73, 6.56], [10.31, 0.74, 8.8]], "Zr": [[1.95, 1.7, 3.39], [3.98, 3.67, 9.42], [1.14, 7.09, 6.66]]}}, "density": {"method": "The volume that VASP's r²SCAN+rVV10 gave after the learned potential's quench.", "known_error": "It was 4% from the measured density (root mean square) in 45 oxide glasses and dense films.", "g_per_cm3": 6.13}, "thermal_conductivity": {"method": "Calculated by the harmonic theory of Allen and Feldman, in r²SCAN+rVV10 without spin, by our plane-wave PAW DFT code. That relaxed the cell's atoms again at its volume, to 0.003 eV/Å, and found its force constants by perturbation theory, at 500 eV and Γ. They were interpolated to 4×4×4 wavevectors, with the long-ranged forces of the Born charges. A mode's diffusivity sums its couplings to the others by the heat flux, and we gave that sum's delta function a Gaussian's standard deviation of 1 meV, which is four spacings of the lower half of the modes. The modes have Bose–Einstein statistics, and the structure is frozen at every temperature. Anharmonicity, the long free paths of sound waves, any electrons' heat and a film's interfaces are left out.", "known_error": "It usually reads low, and it failed its check on films. For about 55 bulk oxide glasses at room temperature, it gave a median 0.8 of the measured value, and 0.65 to 1.1 for eight in ten. About a quarter of those were measured as diffusivities, which we multiplied by our own heat capacities. For 19 oxide and nitride films the median was 0.8 too, but that range was 0.5 to 1.6, and it predicted the changes between one laboratory's films no better than assuming none. In–Zn and In–Ga–Zn oxides read 0.45 to 0.75, and no oxide of Hf or Zr could be checked. Other temperatures are nearly unchecked, and the cold values can be much lower still, as Si₃N₄'s was at 100 K.", "at_300_k_w_per_m_k": 0.804, "along_x_y_and_z_at_300_k_w_per_m_k": [0.765, 0.804, 0.845], "by_temperature_w_per_m_k": {"100 K": 0.455, "150 K": 0.597, "200 K": 0.694, "250 K": 0.759, "300 K": 0.804, "400 K": 0.859, "500 K": 0.888, "600 K": 0.905}}, "dielectric_response": {"method": "Perturbation theory in r²SCAN+rVV10 by our DFT code, on a shifted 2×2×2 mesh, with the ions' part from the harmonic modes at Γ. One soft mode can dominate that part in a cell.", "known_error": "These weren't themselves checked against measurements. In 356 oxide cells both constants were a median 2% above those of a method in VASP, whose static constant erred by about 25% against measured oxides. That one was 1.6 to 1.8 times too high for five of nine films with much La or Zr, and only 0.4 to 0.6 of the four highest measured constants, those of Nb₂O₅, SrTa₂O₆, LaLuO₃ and a bismuth borate.", "electronic_dielectric_constant": 4.23, "static_dielectric_constant": 15.9, "mean_born_charges_e": {"Ga": 2.99, "In": 3.26, "O": -2.15, "Zn": 2.13, "Zr": 5.01}}, "notes_on_the_results": {"remarks": ["1 of the 6 melts showed Bragg peaks at first, and ended amorphous only when cooled again, faster."]}, "run_times": ["r²SCAN+rVV10 relaxation, perturbation theory with a field and Allen–Feldman sums in our DFT code (100 atoms): 574 s on 16 vCPUs (AMD EPYC)."]}